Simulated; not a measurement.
{"formula": "Zr2Ni4InAl", "space_group": "P-3m1", "property": "plasma frequency and Fermi velocity", "method": {"name": "r²SCAN", "program": "The DFT code and BoltzTraP2 26.3.1", "known_error": "In our tests on 28 metals, its plasma frequencies missed the measured ones by 13% in the median and were mostly too high, most of all in the magnets Fe and FeSn, at 1.7 and 2.6 times the measured."}, "notes": ["BoltzTraP2 interpolated the bands from 198 irreducible k-points. The sums over the Fermi surface are at 300 K, without spin–orbit coupling. The plasma frequency is Drude's, unscreened. All electrons are taken to have one mean free path λ, which isn't calculated. Correlations that make electrons heavier are left out."], "values": {"plasma_frequency_eV": 4.35, "rms_fermi_velocity_1e5_m_per_s": 4.12, "resistivity_times_mean_free_path_1e-16_ohm_m2": 11.2, "lowest_plasma_frequency_eV": 3.87, "highest_plasma_frequency_eV": 4.57, "resistivity_times_mean_free_path_along_best_axis_1e-16_ohm_m2": 10.2, "resistivity_times_mean_free_path_along_worst_axis_1e-16_ohm_m2": 13.8}, "structure": {"cell": {"a": 4.183, "c": 8.033}, "sites": [["Zr", "2d", "1/3", "2/3", 0.2554], ["Ni", "2d", "1/3", "2/3", 0.582], ["Ni", "2d", "1/3", "2/3", 0.9048], ["In", "1a", 0, 0, 0], ["Al", "1b", 0, 0, 0.5]], "relaxed_in": "r²SCAN", "starting_structure": "a calculated one from the Open Quantum Materials Database"}, "ground_state": {"method": "r²SCAN", "program": "dft", "energy_above_hull_meV_per_atom": 30, "magnetic_order": "none"}, "notes_on_the_results": {"notes": ["The plasma frequency is 4.57 eV in the ab plane and 3.87 along c, with a root mean square of 4.35. On their own k-mesh, these sums have 0.65 states per eV and atom at the Fermi level.", "The resistivity times λ is 10.2 × 10⁻¹⁶ Ω m² in the ab plane and 13.8 along c, with a harmonic mean of 11.2."]}, "run_times": {"this_property": ["r²SCAN single point with band energies (8 atoms, 450 k-points, bands at 84 k-points): 35 s on 4 vCPUs (Intel Xeon).", "r²SCAN single point with band energies, 2 runs (8 atoms, 450 k-points): 13 s (bands at 320 k-points) and 15 s (bands at 198 k-points) on 16 vCPUs (Intel Xeon).", "BoltzTraP2, band interpolation and Boltzmann transport, 2 runs (8 atoms, 5 bands): 4 s (84 irreducible k-points) and 4 s (198 irreducible k-points) on 4 vCPUs (AMD EPYC).", "Together these used 10 vCPU-minutes."]}}